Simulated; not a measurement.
{"material": "amorphous P₀.₇Ta₀.₃O₂.₅ on 3C-SiC", "family": "amorphous insulators on silicon, germanium and other cubic channels", "design": {"channel": "3C-SiC", "host": "P", "guest": "Ta", "share": 0.3, "nitrogen": 0}, "what": "one periodic stack of amorphous P₀.₇Ta₀.₃O₂.₅ and 3C-SiC(001), with two interfaces", "formula": "Ta7C60O80P17Si70", "method": "A stack is periodic, with two abrupt interfaces on 3C-SiC(001), and has no native oxide, interlayer, hydrogen or fixed charge. Both of the channel's faces end in Si. The insulator has just enough extra anions to take the electrons of the faces' cut bonds. The insulator was melted and quenched between the faces by the learned potential PET-MAD, with every mass set to 25 u, under restraints that keep the channel whole, its back bonds free of anions, the anions apart and the film unpolarised. Then r²SCAN relaxed it for up to about eight steps at one k-point, with the channel's inner planes held, and lined up the two sides by the potentials at their atoms. The insulator's edges are medians over 6 cells of the glass alone, which PET-MAD quenched and r²SCAN relaxed. They are from PBE0 with 1/ε∞ of exact exchange, in one snapshot of PET-MAD's zero-point and 300 K vibrations. The channel's edges are HSE06's at r²SCAN's lattice, with the valence edge raised as spin–orbit coupling raises r²SCAN's. The code is our DFT code, but for the channel's lattice and spin–orbit shift and the glass's ε∞, which are VASP's.", "check_against_measurements": {"summary": "This method failed its check, against internal photoemission from one group on 12 channels and photoemission from seven groups on silicon. Between channels, a change in the insulator's conduction edge over the channel's valence edge was 0.68 eV off (root mean square), where 0.5 was allowed and predicting no change gives 0.70. A change of insulator was 0.69 eV off for electrons, against 0.64, and 0.87 for holes, against 0.92. Without silica, both were about twice as far off as predicting no change. Against internal photoemission, the conduction edges of insulators other than silica lay 0.5 eV too low on silicon, on average, and 0.5 eV too high on germanium. Barriers for holes were 0.7 eV too high on average, and Al₂O₃'s and HfO₂'s on silicon 0.9 to 2.3 eV too high. Nine of the alloy channels weren't compared, SiGe among them. The channel's gap, which the barrier for electrons subtracts, is unchecked, as are the density, the permittivity and the bonds.", "properties": {}}, "caveats": ["The potential feels no long-range field, and it sets where the ions near the interface end up, and so the interface's dipole. Melting eight pairs again in r²SCAN moved their mean barriers by up to 0.7 eV, and the standard errors leave that out.", "A stack has a gap if r²SCAN gives it over 0.3 eV at its one k-point. The others are averaged in, and the mean is unsound if they are the majority.", "By our own rule, a cell is partly crystallised if its cations' strongest Bragg peak is over half a perfect crystal's. Glassy ones have 0.15 to 0.4 of it, and some lie between.", "The hybrid's gaps of these glasses can miss those of real films by about 2 eV either way. Silica's is 9.9 eV against a measured 8.9 (Afanas'ev and Stesmans, 2000)."], "this_stack": {"electron_barrier_ev": 1.515, "hole_barrier_ev": 2.964, "r2scan_gap_at_one_k_point_ev": 1.232}, "mean_of_all_stacks": {"electron_barrier_ev": null, "hole_barrier_ev": null, "percent_with_a_gap": 40.0}, "partly_crystallised": false, "strongest_bragg_peak_of_the_cations": 0.321, "mean_atom_of_the_channel_faces": {"bonds_to_insulator_anions": 2.0, "bonds_to_insulator_cations": 0.0, "bonds_along_the_face": 0.0, "share_with_under_four_bonds": 0.0}, "largest_force_left_ev_angstrom": 0.19, "quench_ps": 14.1, "structure_from_learned_potential": {"lattice_angstrom": [[8.708, 4.354, 0.0], [-4.354, 8.708, 0.0], [0.0, 0.0, 33.088]], "sites_fractional": [["Si", 0.0075, 0.0023, 0.3946], ["Si", 0.3051, 0.1008, 0.394], ["Si", 0.1959, 0.3988, 0.3946], ["Si", 0.4921, 0.4976, 0.3945], ["Si", 0.4362, 0.8145, 0.3971], ["Si", 0.7192, 0.9052, 0.392], ["Si", 0.6014, 0.2002, 0.3946], ["Si", 0.8984, 0.2998, 0.3949], ["Si", 0.7796, 0.5939, 0.3923], ["Si", 0.0626, 0.6885, 0.3979], ["C", 0.25, 0.2504, 0.3621], ["C", 0.3573, 0.9487, 0.363], ["C", 0.4482, 0.6546, 0.364], ["C", 0.5473, 0.3497, 0.3621], ["C", 0.6552, 0.0527, 0.3612], ["C", 0.7496, 0.7494, 0.3601], ["C", 0.8446, 0.4469, 0.3615], ["C", 0.9529, 0.1506, 0.3623], ["C", 0.051, 0.8457, 0.3638], ["C", 0.1432, 0.5523, 0.3641], ["Si", 0.1008, 0.2002, 0.3291], ["Si", 0.2031, 0.8965, 0.3305], ["Si", 0.2965, 0.6037, 0.3307], ["Si", 0.3992, 0.2999, 0.3291], ["Si", 0.5039, 0.0011, 0.3289], ["Si", 0.5984, 0.7008, 0.3286], ["Si", 0.697, 0.398, 0.3288], ["Si", 0.8032, 0.1019, 0.3288], ["Si", 0.9012, 0.799, 0.3286], ["Si", 0.9964, 0.4992, 0.3293], ["C", 0.15, 0.05, 0.2961], ["C", 0.45, 0.15, 0.2961], ["C", 0.35, 0.45, 0.2961], ["C", 0.65, 0.55, 0.2961], ["C", 0.55, 0.85, 0.2961], ["C", 0.85, 0.95, 0.2961], ["C", 0.75, 0.25, 0.2961], ["C", 0.05, 0.35, 0.2961], ["C", 0.95, 0.65, 0.2961], ["C", 0.25, 0.75, 0.2961], ["Si", 0.0, 0.0, 0.2632], ["Si", 0.3, 0.1, 0.2632], ["Si", 0.2, 0.4, 0.2632], ["Si", 0.5, 0.5, 0.2632], ["Si", 0.4, 0.8, 0.2632], ["Si", 0.7, 0.9, 0.2632], ["Si", 0.6, 0.2, 0.2632], ["Si", 0.9, 0.3, 0.2632], ["Si", 0.8, 0.6, 0.2632], ["Si", 0.1, 0.7, 0.2632], ["C", 0.25, 0.25, 0.2303], ["C", 0.35, 0.95, 0.2303], ["C", 0.45, 0.65, 0.2303], ["C", 0.55, 0.35, 0.2303], ["C", 0.65, 0.05, 0.2303], ["C", 0.75, 0.75, 0.2303], ["C", 0.85, 0.45, 0.2303], ["C", 0.95, 0.15, 0.2303], ["C", 0.05, 0.85, 0.2303], ["C", 0.15, 0.55, 0.2303], ["Si", 0.1, 0.2, 0.1974], ["Si", 0.2, 0.9, 0.1974], ["Si", 0.3, 0.6, 0.1974], ["Si", 0.4, 0.3, 0.1974], ["Si", 0.5, 1.0, 0.1974], ["Si", 0.6, 0.7, 0.1974], ["Si", 0.7, 0.4, 0.1974], ["Si", 0.8, 0.1, 0.1974], ["Si", 0.9, 0.8, 0.1974], ["Si", 1.0, 0.5, 0.1974], ["C", 0.15, 0.05, 0.1645], ["C", 0.45, 0.15, 0.1645], ["C", 0.35, 0.45, 0.1645], ["C", 0.65, 0.55, 0.1645], ["C", 0.55, 0.85, 0.1645], ["C", 0.85, 0.95, 0.1645], ["C", 0.75, 0.25, 0.1645], ["C", 0.05, 0.35, 0.1645], ["C", 0.95, 0.65, 0.1645], ["C", 0.25, 0.75, 0.1645], ["Si", 0.0, 0.0, 0.1316], ["Si", 0.3, 0.1, 0.1316], ["Si", 0.2, 0.4, 0.1316], ["Si", 0.5, 0.5, 0.1316], ["Si", 0.4, 0.8, 0.1316], ["Si", 0.7, 0.9, 0.1316], ["Si", 0.6, 0.2, 0.1316], ["Si", 0.9, 0.3, 0.1316], ["Si", 0.8, 0.6, 0.1316], ["Si", 0.1, 0.7, 0.1316], ["C", 0.25, 0.25, 0.0987], ["C", 0.35, 0.95, 0.0987], ["C", 0.45, 0.65, 0.0987], ["C", 0.55, 0.35, 0.0987], ["C", 0.65, 0.05, 0.0987], ["C", 0.75, 0.75, 0.0987], ["C", 0.85, 0.45, 0.0987], ["C", 0.95, 0.15, 0.0987], ["C", 0.05, 0.85, 0.0987], ["C", 0.15, 0.55, 0.0987], ["Si", 0.0974, 0.2004, 0.0661], ["Si", 0.2025, 0.8981, 0.0656], ["Si", 0.3004, 0.6024, 0.0653], ["Si", 0.399, 0.3012, 0.0666], ["Si", 0.4974, 0.0017, 0.066], ["Si", 0.5984, 0.7036, 0.0652], ["Si", 0.7033, 0.4023, 0.065], ["Si", 0.8001, 0.1008, 0.067], ["Si", 0.8996, 0.8008, 0.0669], ["Si", 0.996, 0.4993, 0.0647], ["C", 0.1476, 0.0501, 0.0353], ["C", 0.4476, 0.1533, 0.034], ["C", 0.3477, 0.4489, 0.0341], ["C", 0.6544, 0.5536, 0.0312], ["C", 0.546, 0.8555, 0.0325], ["C", 0.8499, 0.9517, 0.0351], ["C", 0.7509, 0.2485, 0.0333], ["C", 0.042, 0.3475, 0.0304], ["C", 0.9481, 0.6529, 0.0329], ["C", 0.2546, 0.7512, 0.0316], ["Si", 0.0047, 0.9857, 0.0034], ["Si", 0.2935, 0.1063, 0.0032], ["Si", 0.1982, 0.4005, 0.0013], ["Si", 0.4975, 0.4987, 0.0022], ["Si", 0.4062, 0.8077, 0.9944], ["Si", 0.6953, 0.9187, 0.0034], ["Si", 0.5963, 0.2054, 0.0023], ["Si", 0.8999, 0.2655, 0.9979], ["Si", 0.7949, 0.6359, 0.9991], ["Si", 0.103, 0.697, 0.0017], ["O", 0.6177, 0.1976, 0.6494], ["O", 0.8416, 0.9931, 0.7857], ["O", 0.5196, 0.028, 0.5398], ["Ta", 0.4627, 0.7235, 0.6124], ["O", 0.4356, 0.2248, 0.8293], ["O", 0.6379, 0.548, 0.4171], ["O", 0.5405, 0.2485, 0.4945], ["O", 0.3292, 0.9615, 0.9815], ["O", 0.8957, 0.7688, 0.5343], ["O", 0.9306, 0.6337, 0.7726], ["O", 0.5124, 0.9875, 0.7976], ["Ta", 0.6326, 0.5942, 0.8624], ["O", 0.9938, 0.0772, 0.481], ["O", 0.3817, 0.1426, 0.646], ["O", 0.4809, 0.5032, 0.62], ["O", 0.0506, 0.843, 0.979], ["P", 0.606, 0.151, 0.5221], ["P", 0.048, 0.636, 0.7395], ["O", 0.4528, 0.1483, 0.4161], ["O", 0.2018, 0.8806, 0.4959], ["O", 0.1472, 0.2274, 0.5587], ["O", 0.5891, 0.7532, 0.8207], ["P", 0.1822, 0.5568, 0.6195], ["O", 0.851, 0.571, 0.9564], ["O", 0.7369, 0.0775, 0.5009], ["Ta", 0.1149, 0.0484, 0.5283], ["O", 0.6561, 0.2063, 0.5645], ["O", 0.0335, 0.6898, 0.8431], ["O", 0.6356, 0.7451, 0.5789], ["Ta", 0.5259, 0.0935, 0.5978], ["O", 0.246, 0.2068, 0.7697], ["O", 0.75, 0.2489, 0.4165], ["P", 0.4103, 0.4949, 0.6605], ["O", 0.4911, 0.8504, 0.9447], ["O", 0.5467, 0.3514, 0.9795], ["O", 0.4514, 0.365, 0.685], ["O", 0.4466, 0.6398, 0.98], ["O", 0.3502, 0.8623, 0.7357], ["Ta", 0.1147, 0.3438, 0.7779], ["O", 0.5841, 0.8587, 0.4174], ["P", 0.9513, 0.5932, 0.8203], ["O", 0.3969, 0.2418, 0.5725], ["O", 0.5035, 0.4991, 0.828], ["O", 0.915, 0.6403, 0.4174], ["O", 0.1321, 0.7115, 0.4424], ["O", 0.3372, 0.8068, 0.8116], ["P", 0.818, 0.1377, 0.7773], ["O", 0.0194, 0.7006, 0.7014], ["O", 0.3438, 0.4504, 0.4169], ["O", 0.9423, 0.2282, 0.7684], ["O", 0.2531, 0.6982, 0.621], ["O", 0.9585, 0.1222, 0.9778], ["P", 0.4869, 0.2047, 0.6746], ["O", 0.0478, 0.3499, 0.417], ["O", 0.4266, 0.6332, 0.6797], ["Ta", 0.4501, 0.1763, 0.7791], ["O", 0.0029, 0.4403, 0.8165], ["O", 0.2405, 0.4765, 0.5833], ["O", 0.1141, 0.9177, 0.5707], ["O", 0.283, 0.1508, 0.5068], ["P", 0.8449, 0.4488, 0.926], ["P", 0.7139, 0.825, 0.6126], ["P", 0.4128, 0.485, 0.7904], ["O", 0.2979, 0.4127, 0.5195], ["O", 0.0304, 0.578, 0.6164], ["O", 0.7977, 0.5773, 0.8327], ["O", 0.8714, 0.3042, 0.4977], ["O", 0.96, 0.4361, 0.8985], ["P", 0.8781, 0.1576, 0.5062], ["O", 0.4715, 0.3773, 0.7629], ["P", 0.5203, 0.7943, 0.9043], ["P", 0.2477, 0.7614, 0.4708], ["O", 0.7007, 0.4719, 0.9035], ["O", 0.1356, 0.6368, 0.5407], ["P", 0.3176, 0.7579, 0.7649], ["O", 0.3583, 0.8083, 0.4406], ["O", 0.149, 0.5483, 0.979], ["O", 0.826, 0.3271, 0.9564], ["O", 0.2637, 0.4561, 0.8028], ["P", 0.2896, 0.2635, 0.5402], ["P", 0.2786, 0.5663, 0.5395], ["O", 0.8669, 0.7947, 0.6162], ["O", 0.674, 0.7635, 0.8951], ["Ta", 0.0078, 0.7528, 0.5739], ["O", 0.6849, 0.211, 0.7787], ["O", 0.4016, 0.6454, 0.5574], ["O", 0.2475, 0.2526, 0.9792], ["O", 0.49, 0.1463, 0.7172], ["O", 0.6493, 0.062, 0.9791], ["O", 0.4318, 0.9125, 0.6062], ["O", 0.1583, 0.0473, 0.416], ["O", 0.1683, 0.7, 0.7667], ["O", 0.626, 0.7729, 0.6489], ["O", 0.7438, 0.7814, 0.9791], ["O", 0.8608, 0.9507, 0.4165], ["O", 0.9325, 0.1041, 0.5481], ["O", 0.4126, 0.6226, 0.7653], ["O", 0.468, 0.9049, 0.8705], ["O", 0.6943, 0.9805, 0.6082], ["O", 0.0946, 0.4765, 0.737], ["P", 0.484, 0.8657, 0.824], ["O", 0.3088, 0.6343, 0.4915], ["O", 0.4562, 0.6562, 0.8915], ["O", 0.2432, 0.4695, 0.6561]]}, "structure_after_r2scan": {"lattice_angstrom": [[8.708, 4.354, 0.0], [-4.354, 8.708, 0.0], [0.0, 0.0, 33.088]], "sites_fractional": [["Si", 0.0065, 0.0013, 0.3933], ["Si", 0.3045, 0.1002, 0.3929], ["Si", 0.1961, 0.3983, 0.3938], ["Si", 0.493, 0.4974, 0.3937], ["Si", 0.4353, 0.8129, 0.3961], ["Si", 0.7176, 0.9046, 0.3911], ["Si", 0.6015, 0.2, 0.3937], ["Si", 0.8987, 0.2996, 0.3938], ["Si", 0.78, 0.5935, 0.3915], ["Si", 0.0612, 0.6891, 0.3956], ["C", 0.2499, 0.2502, 0.3616], ["C", 0.3559, 0.9472, 0.3627], ["C", 0.4483, 0.6542, 0.3636], ["C", 0.5477, 0.3496, 0.3617], ["C", 0.6547, 0.0526, 0.3608], ["C", 0.7491, 0.7491, 0.3597], ["C", 0.8449, 0.4467, 0.361], ["C", 0.9525, 0.1504, 0.3617], ["C", 0.0499, 0.8457, 0.3626], ["C", 0.1439, 0.5523, 0.3636], ["Si", 0.1007, 0.2002, 0.3289], ["Si", 0.2024, 0.8964, 0.33], ["Si", 0.297, 0.6033, 0.3303], ["Si", 0.3993, 0.2998, 0.3289], ["Si", 0.5034, 0.0006, 0.3288], ["Si", 0.5983, 0.7007, 0.3284], ["Si", 0.6973, 0.398, 0.3285], ["Si", 0.8026, 0.1017, 0.3286], ["Si", 0.9001, 0.7989, 0.3282], ["Si", 0.9965, 0.4991, 0.329], ["C", 0.15, 0.05, 0.2961], ["C", 0.45, 0.15, 0.2961], ["C", 0.35, 0.45, 0.2961], ["C", 0.65, 0.55, 0.2961], ["C", 0.55, 0.85, 0.2961], ["C", 0.85, 0.95, 0.2961], ["C", 0.75, 0.25, 0.2961], ["C", 0.05, 0.35, 0.2961], ["C", 0.95, 0.65, 0.2961], ["C", 0.25, 0.75, 0.2961], ["Si", 0.0, 0.0, 0.2632], ["Si", 0.3, 0.1, 0.2632], ["Si", 0.2, 0.4, 0.2632], ["Si", 0.5, 0.5, 0.2632], ["Si", 0.4, 0.8, 0.2632], ["Si", 0.7, 0.9, 0.2632], ["Si", 0.6, 0.2, 0.2632], ["Si", 0.9, 0.3, 0.2632], ["Si", 0.8, 0.6, 0.2632], ["Si", 0.1, 0.7, 0.2632], ["C", 0.25, 0.25, 0.2303], ["C", 0.35, 0.95, 0.2303], ["C", 0.45, 0.65, 0.2303], ["C", 0.55, 0.35, 0.2303], ["C", 0.65, 0.05, 0.2303], ["C", 0.75, 0.75, 0.2303], ["C", 0.85, 0.45, 0.2303], ["C", 0.95, 0.15, 0.2303], ["C", 0.05, 0.85, 0.2303], ["C", 0.15, 0.55, 0.2303], ["Si", 0.1, 0.2, 0.1974], ["Si", 0.2, 0.9, 0.1974], ["Si", 0.3, 0.6, 0.1974], ["Si", 0.4, 0.3, 0.1974], ["Si", 0.5, 1.0, 0.1974], ["Si", 0.6, 0.7, 0.1974], ["Si", 0.7, 0.4, 0.1974], ["Si", 0.8, 0.1, 0.1974], ["Si", 0.9, 0.8, 0.1974], ["Si", 1.0, 0.5, 0.1974], ["C", 0.15, 0.05, 0.1645], ["C", 0.45, 0.15, 0.1645], ["C", 0.35, 0.45, 0.1645], ["C", 0.65, 0.55, 0.1645], ["C", 0.55, 0.85, 0.1645], ["C", 0.85, 0.95, 0.1645], ["C", 0.75, 0.25, 0.1645], ["C", 0.05, 0.35, 0.1645], ["C", 0.95, 0.65, 0.1645], ["C", 0.25, 0.75, 0.1645], ["Si", 0.0, 0.0, 0.1316], ["Si", 0.3, 0.1, 0.1316], ["Si", 0.2, 0.4, 0.1316], ["Si", 0.5, 0.5, 0.1316], ["Si", 0.4, 0.8, 0.1316], ["Si", 0.7, 0.9, 0.1316], ["Si", 0.6, 0.2, 0.1316], ["Si", 0.9, 0.3, 0.1316], ["Si", 0.8, 0.6, 0.1316], ["Si", 0.1, 0.7, 0.1316], ["C", 0.25, 0.25, 0.0987], ["C", 0.35, 0.95, 0.0987], ["C", 0.45, 0.65, 0.0987], ["C", 0.55, 0.35, 0.0987], ["C", 0.65, 0.05, 0.0987], ["C", 0.75, 0.75, 0.0987], ["C", 0.85, 0.45, 0.0987], ["C", 0.95, 0.15, 0.0987], ["C", 0.05, 0.85, 0.0987], ["C", 0.15, 0.55, 0.0987], ["Si", 0.099, 0.1983, 0.0657], ["Si", 0.2017, 0.8982, 0.0662], ["Si", 0.3002, 0.6, 0.0658], ["Si", 0.3996, 0.301, 0.066], ["Si", 0.4982, 0.0023, 0.0662], ["Si", 0.5998, 0.7031, 0.0654], ["Si", 0.7034, 0.4023, 0.0648], ["Si", 0.8003, 0.1004, 0.0667], ["Si", 0.8995, 0.8007, 0.0668], ["Si", 0.9969, 0.4983, 0.0648], ["C", 0.1506, 0.0471, 0.0342], ["C", 0.4487, 0.1524, 0.0333], ["C", 0.3497, 0.4499, 0.0332], ["C", 0.6549, 0.5546, 0.0307], ["C", 0.5472, 0.8551, 0.0332], ["C", 0.8496, 0.9506, 0.0347], ["C", 0.7521, 0.2495, 0.0328], ["C", 0.0444, 0.3459, 0.0304], ["C", 0.9489, 0.6522, 0.0332], ["C", 0.2519, 0.7492, 0.033], ["Si", 0.0048, 0.9836, 0.0032], ["Si", 0.2979, 0.1004, 0.002], ["Si", 0.2003, 0.3976, 0.0009], ["Si", 0.4988, 0.5032, 0.0012], ["Si", 0.4004, 0.8034, 0.0], ["Si", 0.6943, 0.9178, 0.0026], ["Si", 0.5977, 0.207, 0.0019], ["Si", 0.9036, 0.2636, 0.9984], ["Si", 0.7973, 0.636, 0.9995], ["Si", 0.1026, 0.6953, 0.0018], ["O", 0.6093, 0.2296, 0.634], ["O", 0.9097, 0.9977, 0.8011], ["O", 0.5172, 0.0332, 0.5318], ["Ta", 0.4455, 0.7254, 0.6016], ["O", 0.5418, 0.2207, 0.8226], ["O", 0.6386, 0.5476, 0.4162], ["O", 0.5309, 0.2585, 0.4886], ["O", 0.3414, 0.9526, 0.98], ["O", 0.8791, 0.756, 0.5321], ["O", 0.017, 0.6277, 0.7778], ["O", 0.5983, 0.985, 0.7832], ["Ta", 0.7059, 0.6076, 0.8587], ["O", 0.9913, 0.082, 0.4786], ["O", 0.4132, 0.0932, 0.645], ["O", 0.4578, 0.5342, 0.6318], ["O", 0.0518, 0.8409, 0.9789], ["P", 0.5999, 0.1598, 0.5148], ["P", 0.124, 0.6208, 0.7422], ["O", 0.4524, 0.1473, 0.4146], ["O", 0.2024, 0.8742, 0.4959], ["O", 0.1321, 0.2152, 0.5568], ["O", 0.6778, 0.7589, 0.8124], ["P", 0.1696, 0.5519, 0.6169], ["O", 0.8621, 0.5732, 0.9572], ["O", 0.7316, 0.0904, 0.4932], ["Ta", 0.1044, 0.0356, 0.5258], ["O", 0.6491, 0.2119, 0.5574], ["O", 0.1269, 0.6815, 0.8474], ["O", 0.6281, 0.7402, 0.5729], ["Ta", 0.5237, 0.0921, 0.5901], ["O", 0.3365, 0.2042, 0.7681], ["O", 0.7507, 0.2487, 0.4155], ["P", 0.3769, 0.4816, 0.6676], ["O", 0.527, 0.8754, 0.932], ["O", 0.5489, 0.3544, 0.9789], ["O", 0.4148, 0.3292, 0.6775], ["O", 0.4486, 0.6502, 0.9787], ["O", 0.4215, 0.8416, 0.7243], ["Ta", 0.2017, 0.3347, 0.7816], ["O", 0.582, 0.8597, 0.4164], ["P", 0.04, 0.5869, 0.8255], ["O", 0.382, 0.2367, 0.5708], ["O", 0.5979, 0.4951, 0.8221], ["O", 0.9162, 0.639, 0.4162], ["O", 0.1254, 0.7248, 0.4403], ["O", 0.4224, 0.8163, 0.8015], ["P", 0.9021, 0.1317, 0.7822], ["O", 0.0802, 0.6807, 0.7045], ["O", 0.3441, 0.4505, 0.4158], ["O", 0.0353, 0.2104, 0.7751], ["O", 0.244, 0.6926, 0.6184], ["O", 0.9597, 0.1201, 0.9776], ["P", 0.5052, 0.1963, 0.667], ["O", 0.0481, 0.3491, 0.416], ["O", 0.3753, 0.5664, 0.7039], ["Ta", 0.5432, 0.1793, 0.7719], ["O", 0.0942, 0.4336, 0.8212], ["O", 0.2295, 0.4693, 0.5812], ["O", 0.0953, 0.9068, 0.569], ["O", 0.2744, 0.14, 0.5055], ["P", 0.8726, 0.4504, 0.9277], ["P", 0.6968, 0.8186, 0.6085], ["P", 0.504, 0.4842, 0.7854], ["O", 0.2767, 0.4004, 0.5168], ["O", 0.0179, 0.5737, 0.6135], ["O", 0.8859, 0.5789, 0.8371], ["O", 0.876, 0.3087, 0.4999], ["O", 0.9987, 0.4388, 0.9042], ["P", 0.8746, 0.1599, 0.5042], ["O", 0.5594, 0.38, 0.7558], ["P", 0.5774, 0.8145, 0.8951], ["P", 0.244, 0.7571, 0.4687], ["O", 0.7409, 0.474, 0.8996], ["O", 0.1225, 0.6303, 0.5388], ["P", 0.3987, 0.7478, 0.7573], ["O", 0.3621, 0.7968, 0.4408], ["O", 0.151, 0.5474, 0.9794], ["O", 0.8381, 0.3281, 0.9558], ["O", 0.356, 0.4536, 0.7989], ["P", 0.2733, 0.2527, 0.5385], ["P", 0.2612, 0.5537, 0.5359], ["O", 0.8475, 0.7846, 0.6147], ["O", 0.7346, 0.7752, 0.8909], ["Ta", 0.9897, 0.7423, 0.5719], ["O", 0.7762, 0.2036, 0.7683], ["O", 0.3928, 0.6242, 0.5527], ["O", 0.2497, 0.2486, 0.9787], ["O", 0.5574, 0.1513, 0.7079], ["O", 0.6511, 0.0633, 0.9793], ["O", 0.4143, 0.9084, 0.5919], ["O", 0.1577, 0.0456, 0.4147], ["O", 0.2523, 0.6863, 0.7653], ["O", 0.5963, 0.7727, 0.6424], ["O", 0.7438, 0.7794, 0.9789], ["O", 0.86, 0.9497, 0.4151], ["O", 0.9177, 0.0889, 0.5449], ["O", 0.5069, 0.626, 0.7636], ["O", 0.5533, 0.9243, 0.8574], ["O", 0.6825, 0.9754, 0.6038], ["O", 0.1573, 0.4579, 0.7407], ["P", 0.5715, 0.871, 0.8132], ["O", 0.2905, 0.622, 0.4889], ["O", 0.5192, 0.677, 0.8781], ["O", 0.2165, 0.4622, 0.6537]]}, "definitions": "The barrier for holes is the channel's valence edge less the insulator's, and that for electrons is the insulator's conduction edge less the channel's. By our own rule, the glass's valence edge passes over one filled level for every 20 anions, which in oxides usually puts it 0.2 to 0.7 eV under the highest, and with nitrogen can put it further. Its conduction edge passes over up to as many empty levels that are spread over fewer than ten atoms.", "notes_on_the_results": {"why_null": "Most of this design's stacks have no gap, so charge can cross their interfaces and pin the line-up. The mean barriers are left null, as are those of each stack with no gap."}, "run_times": ["r²SCAN and HSE06 on the channel's crystal in our DFT code (8 atoms): 9 s on 16 vCPUs (AMD EPYC).", "melt, quench and vibrations of the glass with PET-MAD, 6 runs (105 atoms): 1,469 to 3,062 s each on 4 vCPUs (AMD EPYC, Intel Xeon).", "r²SCAN relaxation of the glass in our DFT code, 6 runs (105 atoms): 200 to 850 s each on 16 vCPUs (AMD EPYC, Intel Xeon).", "levels of the glass in our DFT code, once with HSE06 and twice with dielectric-dependent PBE0, 6 runs (105 atoms): 244 to 574 s each on 16 vCPUs (AMD EPYC, Intel Xeon).", "melt and quench of the insulator on the channel with PET-MAD, 10 runs (234 atoms): 765 to 1,192 s each on 16 vCPUs (AMD EPYC).", "r²SCAN relaxation of the stack in our DFT code, 10 runs (234 atoms): 120 to 383 s each on 16 vCPUs (AMD EPYC, Intel Xeon)."]}